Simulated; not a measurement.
{"formula": "RhPt", "space_group": "C2/m", "property": "plasma frequency and Fermi velocity", "method": {"name": "r²SCAN", "program": "The DFT code and BoltzTraP2 26.3.1", "known_error": "In our tests on 28 metals, its plasma frequencies missed the measured ones by 13% in the median and were mostly too high, most of all in the magnets Fe and FeSn, at 1.7 and 2.6 times the measured."}, "notes": ["BoltzTraP2 interpolated the bands from 7082 irreducible k-points. The sums over the Fermi surface are at 300 K, without spin–orbit coupling. The plasma frequency is Drude's, unscreened. All electrons are taken to have one mean free path λ, which isn't calculated. Correlations that make electrons heavier are left out."], "structure": {"cell": {"a": 9.078, "b": 2.736, "c": 4.744, "beta": 100.07}, "sites": [["Rh", "4i", 0.1278, 0, 0.3791], ["Pt", "4i", 0.3772, 0, 0.1288]], "relaxed_in": "r²SCAN", "starting_structure": "a calculated one from the Alexandria database"}, "values": {"plasma_frequency_eV": 7.59, "rms_fermi_velocity_1e5_m_per_s": 4.39, "resistivity_times_mean_free_path_1e-16_ohm_m2": 4.1, "lowest_plasma_frequency_eV": 6.69, "highest_plasma_frequency_eV": 8.08, "resistivity_times_mean_free_path_along_best_axis_1e-16_ohm_m2": 3.74, "resistivity_times_mean_free_path_along_worst_axis_1e-16_ohm_m2": 4.84}, "ground_state": {"method": "r²SCAN", "program": "dft", "energy_above_hull_meV_per_atom": 8, "magnetic_order": "none"}, "notes_on_the_results": {"notes": ["The plasma frequency is 8.08 eV at 9° from c, 7.93 along b and 6.69 at 9° from the normal to the bc plane, with a root mean square of 7.59. On their own k-mesh, these sums have 1.66 states per eV and atom at the Fermi level.", "The resistivity times λ is 3.74 × 10⁻¹⁶ Ω m² along b, 3.87 at 11° from c and 4.84 at 11° from the normal to the bc plane, with a harmonic mean of 4.10.", "The remaining notes are on the crystal's structure and ground state.", "The crystal lies 8 meV per atom above another structure of this formula, one from Alexandria in space group I4_1/amd."]}, "run_times": {"this_property": ["r²SCAN single point with band energies, 4 runs (4 atoms, 784 k-points): from 20 s to 29 s (both of those: bands at 320 k-points) on 4 vCPUs (Intel Xeon), summing to 95 s.", "r²SCAN single point with band energies, 8 runs (4 atoms, 784 k-points): from 11 s (bands at 914 k-points) to 21 s (bands at 1,417 k-points) on 16 vCPUs (Intel Xeon), summing to 1.9 min.", "BoltzTraP2, band interpolation and Boltzmann transport, 3 runs (4 atoms, 11 bands): from 21 s (338 irreducible k-points) to 56 s (2,577 irreducible k-points) on 4 vCPUs (AMD EPYC), summing to 1.7 min.", "BoltzTraP2, band interpolation and Boltzmann transport (4 atoms, 11 bands, 7,082 irreducible k-points): 2.6 min on 32 vCPUs (AMD EPYC).", "Together these used 2.1 vCPU-hours."]}}